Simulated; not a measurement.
{"formula": "HfCo2Ni", "space_group": "P4/mmm", "property": "electric field gradients and quadrupole couplings", "method": {"name": "r²SCAN", "program": "our DFT code", "known_error": "In our tests on 74 crystals, none a known magnet or with a U, 83 quadrupole couplings lay typically 10% from the measured ones, but small ones can be far off, and in four salts with nearly degenerate d orbitals Fe's Mössbauer splittings were mostly 1.6 to 3 times too large."}, "notes": ["The gradients are for atoms at rest. Vzz is the tensor's principal value of largest size. A coupling is the size of eQVzz/h, for the isotope's tabulated quadrupole moment Q (Stone, IAEA, INDC(NDS)-0833, 2021).", "Spin–orbit coupling is left out, which can move the gradients at and beside Hf. In our tests it moved some heavy elements' by next to nothing, and Bi's in Bi₂Se₃ by over half.", "The gradient at Ni is less sure than the known error says. In our repeats of gradients over 0.3 × 10²¹ V/m² that passed our other checks, our DFT code's and VASP's sizes differed by over a quarter at 17 of 48 sites of Ni and 12 of 44 of Ir, against 4% of all others.", "The gradients are those of the magnetic state, whose order, uneven filling of the orbitals or slight distortion can give a site a gradient or an asymmetry that the structure's symmetry forbids. Where it makes a site's atoms differ, the largest is given. An NQR line leaves out the hyperfine field of that order, which would split it.", "The remaining notes are on the crystal's structure and ground state.", "r²SCAN puts the magnetic metals Cr, Fe and Co too low in energy beside many of their compounds, so one that has been made can seem unstable, most of all where that element is among its competing phases.", "r²SCAN can give a metal moments that are too large, or that the real one lacks, and can choose the wrong order."], "caution": "Some of these results are doubtful; see the notes after them.", "values": {"sites": {"Hf": {"Vzz_1e21_V_per_m2": -1.18, "asymmetry": 0.0, "isotope": "177Hf", "quadrupole_coupling_size_MHz": 96.1, "highest_NQR_line_MHz": 20.6}, "Co": {"Vzz_1e21_V_per_m2": 3.21, "asymmetry": 0.17, "Vzz_axis": "at right angles to c", "isotope": "59Co", "quadrupole_coupling_size_MHz": 32.6, "highest_NQR_line_MHz": 6.97}, "Ni": {"Vzz_1e21_V_per_m2": -2.66, "asymmetry": 0.0, "isotope": "61Ni", "quadrupole_coupling_size_MHz": 10.4, "highest_NQR_line_MHz": 5.22}}}, "structure": {"cell": {"a": 3.649, "c": 3.84}, "sites": [["Hf", "1a", 0, 0, 0], ["Co", "2e", 0, 0.5, 0.5], ["Ni", "1c", 0.5, 0.5, 0]], "relaxed_in": "r²SCAN", "starting_structure": "a calculated one from the Alexandria database"}, "ground_state": {"method": "r²SCAN", "program": "our DFT code", "energy_above_hull_meV_per_atom": 95, "magnetic_order": "ferromagnetic"}, "notes_on_the_results": {"notes": ["By Löwdin's projections, Co's d orbitals hold 7.84 electrons, and dxy + dx²−y² − (dxz + dyz)/2 − dz² is +0.10, with z along the axis of Vzz. These counts move charge from anions to cations, so they compare only between sites with like neighbours, and to about 0.03 electron. A positive imbalance makes Vzz more positive, but uneven p orbitals, which aren't counted, often outweigh it.", "At Hf and Ni, a coarser mesh of k-points may change the gradient by up to a quarter, or by 0.04 × 10²¹ V/m² where it is small."]}, "run_times": {"this_property": ["Our DFT code, r²SCAN single point with electric field gradients, 2 runs (4 atoms, spin-polarised): 47 s (7,260 k-points) and 93 s (19,360 k-points) on 16 vCPUs (AMD EPYC).", "Our DFT code, r²SCAN single point (4 atoms, 3,888 k-points, spin-polarised): 2.0 min on 4 vCPUs (AMD EPYC).", "Together these used 45 vCPU-minutes."]}}